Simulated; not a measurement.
{"formula": "Ca2Pd3In", "space_group": "R-3m", "property": "Bader charges", "method": {"name": "r²SCAN, with Bader's analysis of the density", "program": "our DFT code", "known_error": "In our tests on over 100 crystals, our DFT code's and VASP's mean charges of an element differed by 0.01 e in the median, and by about 0.3 e at most, in perchlorates, where our DFT code's match a calculation with all the electrons."}, "notes": ["A Bader charge is not an oxidation state: in a salt it's usually smaller, and in an alloy it also counts how the atoms share the space.", "Our own script averages the atoms' charges, and gives any maximum of the density on a bond between two like atoms of a non-metal or metalloid to those atoms.", "Electrons between the atoms, as in an electride, count as an atom's unless the density has a maximum there."], "values": {"mean_charges_e": {"Ca": 1.35, "Pd": -0.91, "In": 0.02}, "mean_basin_volumes_Å3": {"Ca": 14.2, "Pd": 23.9, "In": 21.4}}, "structure": {"cell": {"a": 5.712, "c": 12.905}, "sites": [["Ca", "6c", 0, 0, 0.3733], ["Pd", "9d", 0.5, 0, 0.5], ["In", "3a", 0, 0, 0]], "relaxed_in": "r²SCAN", "starting_structure": "a calculated one from the Alexandria database"}, "ground_state": {"method": "r²SCAN", "program": "our DFT code", "energy_above_hull_meV_per_atom": 0, "magnetic_order": "none"}, "run_times": {"this_property": ["Our DFT code, r²SCAN single point with Bader charges (6 atoms, 9×9×9 k-mesh): 17 s on 4 vCPUs (AMD EPYC)."]}}